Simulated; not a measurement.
{"material": "amorphous Hf₅₂Sr₁₉Si₁₈Zr₁₁ oxide", "nominal_atomic_percent": {"Hf": 18.51, "O": 64.41, "Si": 6.41, "Sr": 6.76, "Zr": 3.91}, "how_its_cells_were_made": "The learned potential PET-MAD-S 1.6 cooled 6 melts of about 101 atoms (starting temperature 4200 to 4500 K) at 93 to 98 K/ps, with its pressure corrected to DFT's, to 45% of their starting temperature, and then to 300 K in a few ps. VASP, in r²SCAN+rVV10 without spin, then relaxed each glass's atoms and volume at 0 K. Springs kept the hot anions from pairing. So fast a quench leaves more disorder than a real glass has, and the composition may really crystallise or unmix.", "cell": "Number 4 of 6. One cell's values scatter about the glass's.", "atoms_in_the_cell": {"Hf": 18, "O": 64, "Si": 7, "Sr": 6, "Zr": 4}, "structure": {"method": "A learned potential's quench, last relaxed in r²SCAN+rVV10 by our DFT code.", "cubic_cell_side_angstrom": 10.946, "positions_angstrom": {"Hf": [[2.5, 2.55, 6.88], [7.79, 8.12, 1.48], [3.51, 2.01, 0.85], [9.99, 5.93, 1.12], [4.49, 8.23, 3.51], [1.39, 3.34, 2.76], [1.91, 5.45, 5.98], [4.45, 1.02, 3.97], [7.08, 6.18, 8.62], [6.05, 4.63, 0.52], [2.64, 8.66, 6.17], [9.45, 0.03, 3.58], [4.93, 6.24, 6.42], [3.63, 10.61, 9.13], [10.56, 2.88, 5.44], [7.44, 2.39, 4.89], [9.2, 2.86, 2.09], [7.39, 5.76, 3.43]], "O": [[6.31, 0.27, 5.23], [5.73, 6.28, 10.33], [5.39, 0.13, 7.9], [6.46, 7.6, 3.14], [8.14, 3.87, 3.49], [6.05, 8.88, 0.69], [8.04, 10.6, 10.76], [9.61, 8.24, 0.48], [6.44, 7.37, 7.18], [7.89, 1.37, 3.04], [10.02, 6.25, 10.05], [9.63, 3.93, 0.26], [8.06, 9.81, 2.45], [7.7, 10.38, 7.46], [10.69, 2.1, 3.44], [3.53, 6.26, 4.59], [10.7, 5.08, 5.76], [2.94, 6.09, 10.86], [9.09, 6.98, 2.69], [5.6, 0.26, 10.44], [8.71, 1.94, 9.65], [0.3, 10.07, 2.92], [3.59, 7.46, 1.83], [3.48, 1.34, 5.62], [8.69, 3.75, 5.98], [10.63, 4.47, 2.42], [3.2, 6.86, 7.24], [9.4, 9.58, 4.92], [1.64, 2.64, 0.99], [7.76, 5.85, 1.16], [5.14, 1.37, 1.94], [7.43, 2.97, 0.79], [2.91, 0.39, 10.87], [1.52, 3.6, 4.86], [1.1, 7.36, 6.08], [2.48, 9.81, 7.73], [6.01, 5.39, 4.87], [1.27, 10.23, 5.39], [10.6, 8.46, 8.81], [4.62, 3.38, 10.86], [0.58, 1.91, 6.8], [2.59, 0.4, 3.14], [7.36, 4.28, 9.64], [2.54, 5.07, 2.47], [10.53, 0.05, 9.73], [3.41, 2.76, 2.97], [3.26, 1.66, 8.46], [3.75, 4.22, 6.02], [5.02, 8.86, 9.15], [8.8, 5.79, 7.66], [5.63, 5.06, 7.84], [5.57, 4.99, 2.39], [9.21, 1.29, 5.27], [6.94, 2.03, 6.89], [2.75, 8.8, 10.23], [2.5, 8.8, 3.89], [7.94, 7.99, 9.52], [8.5, 6.37, 5.1], [5.12, 10.06, 3.07], [1.74, 4.44, 7.62], [9.72, 1.11, 1.1], [4.63, 8.43, 5.51], [0.89, 6.87, 1.47], [5.56, 2.73, 4.33]], "Si": [[2.43, 6.32, 1.44], [6.56, 0.47, 6.83], [9.13, 5.33, 6.17], [9.57, 7.81, 9.81], [1.67, 10.24, 3.83], [8.37, 3.31, 10.41], [9.33, 0.67, 10.53]], "Sr": [[0.94, 9.93, 0.45], [10.77, 7.76, 4.13], [5.43, 2.82, 8.58], [10.54, 10.51, 7.27], [7.27, 8.73, 5.4], [1.4, 6.63, 8.98]], "Zr": [[6.41, 10.93, 1.42], [6.71, 9.87, 9.27], [4.34, 7.77, 10.74], [4.31, 4.4, 3.94]]}}, "density": {"method": "The volume that VASP's r²SCAN+rVV10 gave after the learned potential's quench.", "known_error": "It was 4% from the measured density (root mean square) in 45 oxide glasses and dense films.", "g_per_cm3": 6.74}, "thermal_conductivity": {"method": "Calculated by the harmonic theory of Allen and Feldman, in r²SCAN+rVV10 without spin, by our plane-wave PAW DFT code. That relaxed the cell's atoms again at its volume, to 0.003 eV/Å, and found its force constants by perturbation theory, at 500 eV and Γ. They were interpolated to 4×4×4 wavevectors, with the long-ranged forces of the Born charges. A mode's diffusivity sums its couplings to the others by the heat flux, and we gave that sum's delta function a Gaussian's standard deviation of 1.1 meV, which is four spacings of the lower half of the modes. The modes have Bose–Einstein statistics, and the structure is frozen at every temperature. Anharmonicity, the long free paths of sound waves, any electrons' heat and a film's interfaces are left out.", "known_error": "It usually reads low, and it failed its check on films. For about 55 bulk oxide glasses at room temperature, it gave a median 0.8 of the measured value, and 0.65 to 1.1 for eight in ten. About a quarter of those were measured as diffusivities, which we multiplied by our own heat capacities. For 19 oxide and nitride films the median was 0.8 too, but that range was 0.5 to 1.6, and it predicted the changes between one laboratory's films no better than assuming none. In–Zn and In–Ga–Zn oxides read 0.45 to 0.75, and no oxide of Hf or Zr could be checked. Other temperatures are nearly unchecked, and the cold values can be much lower still, as Si₃N₄'s was at 100 K.", "at_300_k_w_per_m_k": 0.67, "along_x_y_and_z_at_300_k_w_per_m_k": [0.667, 0.692, 0.652], "by_temperature_w_per_m_k": {"100 K": 0.357, "150 K": 0.477, "200 K": 0.564, "250 K": 0.626, "300 K": 0.67, "400 K": 0.725, "500 K": 0.756, "600 K": 0.775}}, "dielectric_response": {"method": "Perturbation theory in r²SCAN+rVV10 by our DFT code, on a shifted 2×2×2 mesh, with the ions' part from the harmonic modes at Γ. One soft mode can dominate that part in a cell.", "known_error": "These weren't themselves checked against measurements. In 356 oxide cells both constants were a median 2% above those of a method in VASP, whose static constant erred by about 25% against measured oxides. That one was 1.6 to 1.8 times too high for five of nine films with much La or Zr, and only 0.4 to 0.6 of the four highest measured constants, those of Nb₂O₅, SrTa₂O₆, LaLuO₃ and a bismuth borate.", "electronic_dielectric_constant": 3.68, "static_dielectric_constant": 14.2, "mean_born_charges_e": {"Hf": 4.67, "O": -2.21, "Si": 3.22, "Sr": 2.66, "Zr": 4.69}}, "run_times": ["r²SCAN+rVV10 relaxation, perturbation theory with a field and Allen–Feldman sums in our DFT code (99 atoms): 648 s on 16 vCPUs (AMD EPYC)."]}